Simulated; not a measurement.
{"formula": "NbWRhIr", "space_group": "I-4m2", "property": "relaxed structure and formation energy", "method": {"name": "r²SCAN", "program": "dft", "known_error": "On alloys and other crystals with few anions or none in our tests, it missed measured formation enthalpies by 0.05 eV per atom and volumes by 1.5% on average. Its competing phases and elements may have used any of our builds. Put on one zero, their energies agreed within 0.13 meV per atom in nine of ten, but about one magnetic run in fifty ended in another state."}, "notes": ["A learned potential took the relaxation's first steps, and DFT finished it. No distortion of lower symmetry was looked for, except any that an order of spins or orbitals brings, so the crystal may be unstable against one.", "The values with spin–orbit coupling rest on a further run, with no atom moved. All the others leave it out.", "The hull is built from a list of measured and predicted phases of these elements, in the same method. Most of those were relaxed by a learned potential and then loosely by DFT, which in a few left the potential's cell as it was.", "In our tests the cohesive energies of 22 transition metals missed by 0.4 eV per atom on average, and a compound carries its elements' errors in proportion.", "The states at the Fermi level are averaged over about 0.1 eV.", "The formation energy is relative to bcc Nb, bcc W, fcc Rh and fcc Ir.", "Our list of phases has no other structure of this formula, so none was compared."], "structure": {"cell": {"a": 3.956, "c": 7.778}, "sites": [["Nb", "2a", 0, 0, 0], ["W", "2b", 0, 0, 0.5], ["Rh", "2c", 0, 0.5, 0.25], ["Ir", "2d", 0, 0.5, 0.75]], "relaxed_in": "r²SCAN", "before_relaxation": {"source": "a calculated one from the Alexandria database", "space_group": "I-4m2", "cell": {"a": 3.989, "c": 7.831}, "sites": [["Nb", "2a", 0, 0, 0], ["W", "2b", 0, 0, 0.5], ["Rh", "2c", 0, 0.5, 0.25], ["Ir", "2d", 0, 0.5, 0.75]]}}, "values": {"formation_energy_eV_per_atom": -0.371, "energy_above_hull_meV_per_atom": 85, "cohesive_energy_eV_per_atom": 7.11, "band_gap_eV": 0.0, "states_at_fermi_level_per_eV_per_atom": 0.67, "unenhanced_sommerfeld_coefficient_mJ_per_K2_per_mol_of_atoms": 1.57, "density_g_per_cm3": 15.61, "volume_Å3_per_atom": 15.21, "magnetic_order": "none", "formation_energy_with_spin_orbit_eV_per_atom": -0.365, "band_gap_with_spin_orbit_eV": 0.0, "states_at_fermi_level_with_spin_orbit_per_eV_per_atom": 0.67, "dimensions_of_bonding": 3, "is_polar": false, "nearest_neighbours_Å": {"Nb–Ir": 2.77, "Nb–Rh": 2.77, "W–Rh": 2.77}, "neighbours": {"Nb": "4 Rh at 2.77 Å, 4 Ir at 2.77 Å and 4 W at 2.80 Å [cuboctahedron]", "W": "4 Rh at 2.77 Å, 4 Ir at 2.77 Å and 4 Nb at 2.80 Å [cuboctahedron]", "Rh": "4 Nb at 2.77 Å, 4 W at 2.77 Å and 4 Ir at 2.80 Å [cuboctahedron]", "Ir": "4 Nb at 2.77 Å, 4 W at 2.77 Å and 4 Rh at 2.80 Å [cuboctahedron]"}, "shortest_distances_of_other_pairs_Å": {"Nb–Nb": 3.96, "W–W": 3.96, "Rh–Rh": 3.96, "Ir–Ir": 3.96}, "lowest_mixture_of_other_formulas": [{"formula": "NbRh3", "space_group": "P6_3/mmc", "share_of_atoms": 0.333, "formation_energy_eV_per_atom": -0.582, "structure_is_from": "the Materials Project"}, {"formula": "NbIr", "space_group": "Cmcm", "share_of_atoms": 0.25, "formation_energy_eV_per_atom": -0.59}, {"formula": "W", "share_of_atoms": 0.25}, {"formula": "NbIr3", "space_group": "P6_3/mmc", "share_of_atoms": 0.167, "formation_energy_eV_per_atom": -0.687, "structure_is_by_analogy": true}], "energy_above_that_mixture_meV_per_atom": 85}, "notes_on_the_results": {"notes": ["The NbIr₃ in the mixture lies 9 meV per atom below a measured form, which is in space group Pm-3m (COD 1538111).", "No lower state came from starting with parallel or opposed spins."]}, "run_times": {"relaxation_and_ground_state": ["The learned potential PET-MAD, first guess at the structure, which DFT may not use (4 atoms): 17 s on 4 vCPUs (AMD EPYC).", "r²SCAN single point, 8 runs: from 5 s (4 atoms, 600 k-points, light settings) to 54 s (8 atoms, 300 k-points, spin-polarised, light settings) on 4 vCPUs, summing to 2.3 min.", "r²SCAN relaxation (4 atoms, 600 k-points, 5 steps): 8 s on 4 vCPUs (AMD EPYC).", "r²SCAN relaxation (4 atoms, 3,456 k-points, 5 steps): 12 s on 16 vCPUs (Intel Xeon).", "r²SCAN single point with band energies (4 atoms, 800 k-points, bands at 301 k-points): 18 s on 4 vCPUs (Intel Xeon).", "r²SCAN single point with density of states (4 atoms, 15×15×15 k-mesh): 19 s on 4 vCPUs (Intel Xeon).", "r²SCAN+SOC single point with density of states (4 atoms, 15×15×15 k-mesh): 38 s on 16 vCPUs (Intel Xeon).", "Together these used 27 vCPU-minutes."]}}